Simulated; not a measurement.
{"formula": "CuMnTe4O10", "space_group": "P4_2/nbc", "property": "infrared spectrum", "method": {"name": "r²SCAN+U (U = 1.7 eV on Mn), from the harmonic vibrations at Γ and the Born charges, with those charges from Berry phases, and with the electronic permittivity in HSE06", "program": "dft", "known_error": "In our tests of r²SCAN on 200 measured infrared and Raman lines of 41 crystals, half of the frequencies were within 1.6% and nine in ten within 7%, soft ones worst, but no intensity was compared with a measurement; none of those tests was on a magnet."}, "notes": ["In our tests HSE06's electronic permittivity was 5% below the measured one in MnO, and 7 to 25% below PBEsol+U's in four oxides.", "By symmetry, the optical modes are 10A1g + 12B1g + 11B2g + 25Eg, seen in Raman spectra alone; 12A2u + 24Eu, seen in infrared spectra alone; and 10A1u + 13A2g + 12B1u + 11B2u, seen in neither.", "Only a few kinds of bond are examined in naming a mode's motion, so it may also stretch others.", "The lines are at their harmonic, transverse frequencies. Stability away from Γ wasn't calculated. Intensities are areas, averaged over directions and for a mole of the formula as it's written. A relative one has the largest as 100, and is null where symmetry forbids the line. Brackets give the direction of the field that is absorbed. Only the main shares of the kinetic energy are given.", "The values leave out spin–orbit coupling.", "The remaining notes are on the crystal's structure and ground state.", "r²SCAN+U can choose the wrong magnetic order, or give one to a crystal that really has none."], "caution": "The crystal's structure or ground state is in some doubt; see the notes after the results.", "values": {"infrared_active_lines": 36, "strongest_line_cm-1": 303, "its_intensity_km_per_mol": 3626, "total_intensity_km_per_mol": 12949, "highest_polar_longitudinal_frequency_cm-1": 758, "lines": [{"frequency_cm-1": 36, "symmetry": "A2u (∥ c)", "relative_intensity": 0, "raman_active": false, "kinetic_energy": "Te 76%, O 23%"}, {"frequency_cm-1": 43, "symmetry": "Eg", "relative_intensity": null, "raman_active": true, "kinetic_energy": "Te 56%, O 32%"}, {"frequency_cm-1": 54, "symmetry": "B1g", "relative_intensity": null, "raman_active": true, "kinetic_energy": "Te 62%, O 38%"}, {"frequency_cm-1": 57, "symmetry": "A2g", "relative_intensity": null, "raman_active": false, "kinetic_energy": "Te 75%, O 25%"}, {"frequency_cm-1": 58, "symmetry": "Eu (⊥ c)", "relative_intensity": 0, "raman_active": false, "kinetic_energy": "Te 65%, O 18%"}, {"frequency_cm-1": 64, "symmetry": "Eu (⊥ c)", "relative_intensity": 0, "raman_active": false, "kinetic_energy": "Te 76%"}, {"frequency_cm-1": 74, "symmetry": "B1u", "relative_intensity": null, "raman_active": false, "kinetic_energy": "Te 70%, O 21%"}, {"frequency_cm-1": 75, "symmetry": "Eg", "relative_intensity": null, "raman_active": true, "kinetic_energy": "Te 61%, Mn 20%"}, {"frequency_cm-1": 76, "symmetry": "B2u", "relative_intensity": null, "raman_active": false, "kinetic_energy": "Te 80%, O 20%"}, {"frequency_cm-1": 85, "symmetry": "Eu (⊥ c)", "relative_intensity": 0, "raman_active": false, "kinetic_energy": "Te 61%, O 22%"}, {"frequency_cm-1": 89, "symmetry": "Eg", "relative_intensity": null, "raman_active": true, "kinetic_energy": "Te 43%, Cu 38%, O 16%"}, {"frequency_cm-1": 90, "symmetry": "B1u", "relative_intensity": null, "raman_active": false, "kinetic_energy": "Te 77%, O 23%"}, {"frequency_cm-1": 95, "symmetry": "Eu (⊥ c)", "relative_intensity": 0, "raman_active": false, "kinetic_energy": "Cu 43%, Te 42%"}, {"frequency_cm-1": 95, "symmetry": "A2g", "relative_intensity": null, "raman_active": false, "kinetic_energy": "Te 63%, O 24%"}, {"frequency_cm-1": 97, "symmetry": "Eg", "relative_intensity": null, "raman_active": true, "kinetic_energy": "Te 36%, Cu 30%, O 23%"}, {"frequency_cm-1": 100, "symmetry": "A1u", "relative_intensity": null, "raman_active": false, "kinetic_energy": "Te 80%, O 20%"}, {"frequency_cm-1": 100, "symmetry": "B1u", "relative_intensity": null, "raman_active": false, "kinetic_energy": "Te 52%, O 41%"}, {"frequency_cm-1": 102, "symmetry": "B2u", "relative_intensity": null, "raman_active": false, "kinetic_energy": "Te 71%, O 22%"}, {"frequency_cm-1": 105, "symmetry": "B2g", "relative_intensity": null, "raman_active": true, "kinetic_energy": "Te 67%, O 17%, Mn 16%"}, {"frequency_cm-1": 107, "symmetry": "A2u (∥ c)", "relative_intensity": 7, "raman_active": false, "kinetic_energy": "Te 37%, O 35%, Mn 18%"}, {"frequency_cm-1": 113, "symmetry": "Eu (⊥ c)", "relative_intensity": 0, "raman_active": false, "kinetic_energy": "Te 58%, Cu 19%"}, {"frequency_cm-1": 118, "symmetry": "A2u (∥ c)", "relative_intensity": 1, "raman_active": false, "kinetic_energy": "Te 65%, O 25%"}, {"frequency_cm-1": 124, "symmetry": "B1g", "relative_intensity": null, "raman_active": true, "kinetic_energy": "Te 85%"}, {"frequency_cm-1": 128, "symmetry": "Eu (⊥ c)", "relative_intensity": 0, "raman_active": false, "kinetic_energy": "O 52%, Te 27%"}, {"frequency_cm-1": 131, "symmetry": "A1g", "relative_intensity": null, "raman_active": true, "kinetic_energy": "Te 86%"}, {"frequency_cm-1": 131, "symmetry": "A1u", "relative_intensity": null, "raman_active": false, "kinetic_energy": "Te 84%, O 16%"}, {"frequency_cm-1": 136, "symmetry": "A2g", "relative_intensity": null, "raman_active": false, "kinetic_energy": "O 39%, Mn 29%, Cu 18%"}, {"frequency_cm-1": 138, "symmetry": "Eg", "relative_intensity": null, "raman_active": true, "kinetic_energy": "Te 41%, O 40%"}, {"frequency_cm-1": 143, "symmetry": "B1u", "relative_intensity": null, "raman_active": false, "kinetic_energy": "Te 52%, O 45%"}, {"frequency_cm-1": 145, "symmetry": "Eg", "relative_intensity": null, "raman_active": true, "kinetic_energy": "Mn 51%, O 21%, Te 21%"}, {"frequency_cm-1": 146, "symmetry": "A2g", "relative_intensity": null, "raman_active": false, "kinetic_energy": "Te 46%, Cu 28%, O 23%"}, {"frequency_cm-1": 151, "symmetry": "Eu (⊥ c)", "relative_intensity": 0, "raman_active": false, "kinetic_energy": "O 53%, Te 33%"}, {"frequency_cm-1": 152, "symmetry": "B1g", "relative_intensity": null, "raman_active": true, "kinetic_energy": "Te 45%, O 40%"}, {"frequency_cm-1": 157, "symmetry": "A1g", "relative_intensity": null, "raman_active": true, "kinetic_energy": "Te 64%, O 36%"}, {"frequency_cm-1": 157, "symmetry": "B2u", "relative_intensity": null, "raman_active": false, "kinetic_energy": "Te 69%, O 25%"}, {"frequency_cm-1": 158, "symmetry": "B2g", "relative_intensity": null, "raman_active": true, "kinetic_energy": "Te 79%, O 20%"}, {"frequency_cm-1": 159, "symmetry": "Eg", "relative_intensity": null, "raman_active": true, "kinetic_energy": "Te 53%, O 41%"}, {"frequency_cm-1": 161, "symmetry": "A1u", "relative_intensity": null, "raman_active": false, "kinetic_energy": "Te 70%, O 30%"}, {"frequency_cm-1": 167, "symmetry": "Eu (⊥ c)", "relative_intensity": 4, "raman_active": false, "kinetic_energy": "O 48%, Mn 31%"}, {"frequency_cm-1": 174, "symmetry": "B1g", "relative_intensity": null, "raman_active": true, "kinetic_energy": "O 54%, Cu 34%"}, {"frequency_cm-1": 175, "symmetry": "Eg", "relative_intensity": null, "raman_active": true, "kinetic_energy": "Te 42%, Cu 25%, Mn 24%"}, {"frequency_cm-1": 185, "symmetry": "A1g", "relative_intensity": null, "raman_active": true, "kinetic_energy": "O 58%, Te 42%"}, {"frequency_cm-1": 185, "symmetry": "A2u (∥ c)", "relative_intensity": 14, "raman_active": false, "kinetic_energy": "O 74%, Cu 19%"}, {"frequency_cm-1": 186, "symmetry": "Eg", "relative_intensity": null, "raman_active": true, "kinetic_energy": "O 65%, Te 20%"}, {"frequency_cm-1": 188, "symmetry": "Eu (⊥ c)", "relative_intensity": 4, "raman_active": false, "kinetic_energy": "Mn 62%, Te 20%, O 15%"}, {"frequency_cm-1": 194, "symmetry": "Eu (⊥ c)", "relative_intensity": 0, "raman_active": false, "kinetic_energy": "O 40%, Mn 33%, Te 25%"}, {"frequency_cm-1": 196, "symmetry": "A2u (∥ c)", "relative_intensity": 6, "raman_active": false, "kinetic_energy": "O 47%, Mn 39%"}, {"frequency_cm-1": 196, "symmetry": "B1u", "relative_intensity": null, "raman_active": false, "kinetic_energy": "O 55%, Cu 41%"}, {"frequency_cm-1": 198, "symmetry": "B1g", "relative_intensity": null, "raman_active": true, "kinetic_energy": "O 78%, Cu 18%"}, {"frequency_cm-1": 200, "symmetry": "B2u", "relative_intensity": null, "raman_active": false, "kinetic_energy": "Mn 79%, Te 16%"}, {"frequency_cm-1": 200, "symmetry": "A2g", "relative_intensity": null, "raman_active": false, "kinetic_energy": "O 53%, Te 36%"}, {"frequency_cm-1": 203, "symmetry": "Eg", "relative_intensity": null, "raman_active": true, "kinetic_energy": "Te 48%, O 35%"}, {"frequency_cm-1": 205, "symmetry": "B2g", "relative_intensity": null, "raman_active": true, "kinetic_energy": "Mn 60%, O 28%"}, {"frequency_cm-1": 210, "symmetry": "B2g", "relative_intensity": null, "raman_active": true, "kinetic_energy": "O 51%, Te 44%"}, {"frequency_cm-1": 215, "symmetry": "Eu (⊥ c)", "relative_intensity": 5, "raman_active": false, "kinetic_energy": "O 55%, Cu 36%"}, {"frequency_cm-1": 219, "symmetry": "A2g", "relative_intensity": null, "raman_active": false, "kinetic_energy": "O 75%"}, {"frequency_cm-1": 221, "symmetry": "Eg", "relative_intensity": null, "raman_active": true, "kinetic_energy": "O 48%, Mn 28%"}, {"frequency_cm-1": 230, "symmetry": "B1g", "relative_intensity": null, "raman_active": true, "kinetic_energy": "Te 61%, O 29%"}, {"frequency_cm-1": 238, "symmetry": "Eg", "relative_intensity": null, "raman_active": true, "kinetic_energy": "Te 38%, O 33%, Mn 28%"}, {"frequency_cm-1": 239, "symmetry": "B2g", "relative_intensity": null, "raman_active": true, "kinetic_energy": "Te 51%, O 38%"}, {"frequency_cm-1": 243, "symmetry": "B2u", "relative_intensity": null, "raman_active": false, "kinetic_energy": "O 91%"}, {"frequency_cm-1": 245, "symmetry": "A1g", "relative_intensity": null, "raman_active": true, "kinetic_energy": "Te 68%, O 32%"}, {"frequency_cm-1": 256, "symmetry": "Eg", "relative_intensity": null, "raman_active": true, "kinetic_energy": "Te 43%, O 37%, Cu 19%"}, {"frequency_cm-1": 261, "symmetry": "A2g", "relative_intensity": null, "raman_active": false, "kinetic_energy": "Te 33%, Mn 27%, O 20%"}, {"frequency_cm-1": 263, "symmetry": "B1u", "relative_intensity": null, "raman_active": false, "kinetic_energy": "O 83%", "motion": "stretches Te–O"}, {"frequency_cm-1": 264, "symmetry": "A1u", "relative_intensity": null, "raman_active": false, "kinetic_energy": "O 88%"}, {"frequency_cm-1": 270, "symmetry": "A2u (∥ c)", "relative_intensity": 17, "raman_active": false, "kinetic_energy": "O 44%, Cu 28%, Mn 25%"}, {"frequency_cm-1": 270, "symmetry": "Eu (⊥ c)", "relative_intensity": 4, "raman_active": false, "kinetic_energy": "O 77%, Cu 17%"}, {"frequency_cm-1": 288, "symmetry": "Eu (⊥ c)", "relative_intensity": 0, "raman_active": false, "kinetic_energy": "O 74%", "motion": "stretches Te–O"}, {"frequency_cm-1": 303, "symmetry": "A2u (∥ c)", "relative_intensity": 100, "raman_active": false, "kinetic_energy": "O 83%", "motion": "stretches Te–O"}, {"frequency_cm-1": 305, "symmetry": "B1u", "relative_intensity": null, "raman_active": false, "kinetic_energy": "O 75%, Cu 18%"}, {"frequency_cm-1": 307, "symmetry": "A1u", "relative_intensity": null, "raman_active": false, "kinetic_energy": "O 93%"}, {"frequency_cm-1": 314, "symmetry": "Eu (⊥ c)", "relative_intensity": 1, "raman_active": false, "kinetic_energy": "O 90%"}, {"frequency_cm-1": 325, "symmetry": "B2g", "relative_intensity": null, "raman_active": true, "kinetic_energy": "O 77%, Te 19%"}, {"frequency_cm-1": 329, "symmetry": "Eg", "relative_intensity": null, "raman_active": true, "kinetic_energy": "O 83%, Te 16%"}, {"frequency_cm-1": 333, "symmetry": "Eu (⊥ c)", "relative_intensity": 12, "raman_active": false, "kinetic_energy": "O 86%"}, {"frequency_cm-1": 338, "symmetry": "Eg", "relative_intensity": null, "raman_active": true, "kinetic_energy": "O 79%"}, {"frequency_cm-1": 344, "symmetry": "A1g", "relative_intensity": null, "raman_active": true, "kinetic_energy": "O 86%"}, {"frequency_cm-1": 349, "symmetry": "B2u", "relative_intensity": null, "raman_active": false, "kinetic_energy": "O 88%"}, {"frequency_cm-1": 350, "symmetry": "Eg", "relative_intensity": null, "raman_active": true, "kinetic_energy": "O 87%"}, {"frequency_cm-1": 359, "symmetry": "A2g", "relative_intensity": null, "raman_active": false, "kinetic_energy": "O 88%"}, {"frequency_cm-1": 361, "symmetry": "B1g", "relative_intensity": null, "raman_active": true, "kinetic_energy": "O 83%"}, {"frequency_cm-1": 363, "symmetry": "A2u (∥ c)", "relative_intensity": 0, "raman_active": false, "kinetic_energy": "O 89%"}, {"frequency_cm-1": 371, "symmetry": "B1u", "relative_intensity": null, "raman_active": false, "kinetic_energy": "O 93%"}, {"frequency_cm-1": 379, "symmetry": "B2g", "relative_intensity": null, "raman_active": true, "kinetic_energy": "O 90%"}, {"frequency_cm-1": 381, "symmetry": "A1g", "relative_intensity": null, "raman_active": true, "kinetic_energy": "O 89%", "motion": "stretches Te–O"}, {"frequency_cm-1": 384, "symmetry": "B2u", "relative_intensity": null, "raman_active": false, "kinetic_energy": "O 89%"}, {"frequency_cm-1": 386, "symmetry": "Eg", "relative_intensity": null, "raman_active": true, "kinetic_energy": "O 80%"}, {"frequency_cm-1": 395, "symmetry": "Eu (⊥ c)", "relative_intensity": 0, "raman_active": false, "kinetic_energy": "O 86%"}, {"frequency_cm-1": 399, "symmetry": "Eu (⊥ c)", "relative_intensity": 19, "raman_active": false, "kinetic_energy": "O 89%"}, {"frequency_cm-1": 406, "symmetry": "A1u", "relative_intensity": null, "raman_active": false, "kinetic_energy": "O 92%"}, {"frequency_cm-1": 413, "symmetry": "A2g", "relative_intensity": null, "raman_active": false, "kinetic_energy": "O 73%, Cu 20%", "motion": "stretches Cu–O"}, {"frequency_cm-1": 416, "symmetry": "A1u", "relative_intensity": null, "raman_active": false, "kinetic_energy": "O 81%, Te 19%", "motion": "stretches Te–O"}, {"frequency_cm-1": 429, "symmetry": "A2u (∥ c)", "relative_intensity": 2, "raman_active": false, "kinetic_energy": "O 79%, Cu 16%", "motion": "stretches Cu–O"}, {"frequency_cm-1": 433, "symmetry": "Eu (⊥ c)", "relative_intensity": 0, "raman_active": false, "kinetic_energy": "O 83%"}, {"frequency_cm-1": 438, "symmetry": "B1g", "relative_intensity": null, "raman_active": true, "kinetic_energy": "O 85%"}, {"frequency_cm-1": 442, "symmetry": "Eg", "relative_intensity": null, "raman_active": true, "kinetic_energy": "O 98%"}, {"frequency_cm-1": 450, "symmetry": "B2u", "relative_intensity": null, "raman_active": false, "kinetic_energy": "O 97%"}, {"frequency_cm-1": 451, "symmetry": "A1g", "relative_intensity": null, "raman_active": true, "kinetic_energy": "O 100%"}, {"frequency_cm-1": 459, "symmetry": "Eu (⊥ c)", "relative_intensity": 0, "raman_active": false, "kinetic_energy": "O 95%"}, {"frequency_cm-1": 462, "symmetry": "B2u", "relative_intensity": null, "raman_active": false, "kinetic_energy": "O 80%, Te 17%", "motion": "stretches Te–O"}, {"frequency_cm-1": 465, "symmetry": "B1u", "relative_intensity": null, "raman_active": false, "kinetic_energy": "O 84%", "motion": "stretches Cu–O"}, {"frequency_cm-1": 466, "symmetry": "B2g", "relative_intensity": null, "raman_active": true, "kinetic_energy": "O 97%"}, {"frequency_cm-1": 476, "symmetry": "Eg", "relative_intensity": null, "raman_active": true, "kinetic_energy": "O 97%", "motion": "stretches Te–O"}, {"frequency_cm-1": 482, "symmetry": "A2g", "relative_intensity": null, "raman_active": false, "kinetic_energy": "O 97%", "motion": "stretches Te–O"}, {"frequency_cm-1": 485, "symmetry": "B2g", "relative_intensity": null, "raman_active": true, "kinetic_energy": "O 96%", "motion": "stretches Te–O"}, {"frequency_cm-1": 486, "symmetry": "A1u", "relative_intensity": null, "raman_active": false, "kinetic_energy": "O 98%"}, {"frequency_cm-1": 486, "symmetry": "B1g", "relative_intensity": null, "raman_active": true, "kinetic_energy": "O 95%", "motion": "stretches Te–O"}, {"frequency_cm-1": 487, "symmetry": "A1g", "relative_intensity": null, "raman_active": true, "kinetic_energy": "O 96%", "motion": "stretches Te–O"}, {"frequency_cm-1": 489, "symmetry": "Eg", "relative_intensity": null, "raman_active": true, "kinetic_energy": "O 96%", "motion": "stretches Te–O"}, {"frequency_cm-1": 563, "symmetry": "A2u (∥ c)", "relative_intensity": 52, "raman_active": false, "kinetic_energy": "O 92%", "motion": "stretches Te–O"}, {"frequency_cm-1": 575, "symmetry": "Eu (⊥ c)", "relative_intensity": 8, "raman_active": false, "kinetic_energy": "O 94%", "motion": "stretches Te–O"}, {"frequency_cm-1": 584, "symmetry": "B1u", "relative_intensity": null, "raman_active": false, "kinetic_energy": "O 98%", "motion": "stretches Te–O"}, {"frequency_cm-1": 614, "symmetry": "A2g", "relative_intensity": null, "raman_active": false, "kinetic_energy": "O 97%", "motion": "stretches Te–O"}, {"frequency_cm-1": 618, "symmetry": "Eg", "relative_intensity": null, "raman_active": true, "kinetic_energy": "O 95%", "motion": "stretches Te–O"}, {"frequency_cm-1": 620, "symmetry": "Eu (⊥ c)", "relative_intensity": 56, "raman_active": false, "kinetic_energy": "O 90%", "motion": "stretches Te–O"}, {"frequency_cm-1": 637, "symmetry": "Eu (⊥ c)", "relative_intensity": 29, "raman_active": false, "kinetic_energy": "O 92%", "motion": "stretches Te–O"}, {"frequency_cm-1": 648, "symmetry": "Eg", "relative_intensity": null, "raman_active": true, "kinetic_energy": "O 92%", "motion": "stretches Te–O"}, {"frequency_cm-1": 654, "symmetry": "B1g", "relative_intensity": null, "raman_active": true, "kinetic_energy": "O 95%", "motion": "stretches Te–O"}, {"frequency_cm-1": 659, "symmetry": "A2u (∥ c)", "relative_intensity": 0, "raman_active": false, "kinetic_energy": "O 95%", "motion": "stretches Te–O"}, {"frequency_cm-1": 662, "symmetry": "A2g", "relative_intensity": null, "raman_active": false, "kinetic_energy": "O 93%", "motion": "stretches Te–O"}, {"frequency_cm-1": 668, "symmetry": "B2g", "relative_intensity": null, "raman_active": true, "kinetic_energy": "O 94%", "motion": "stretches Te–O"}, {"frequency_cm-1": 670, "symmetry": "B2u", "relative_intensity": null, "raman_active": false, "kinetic_energy": "O 88%", "motion": "stretches Te–O"}, {"frequency_cm-1": 681, "symmetry": "B1u", "relative_intensity": null, "raman_active": false, "kinetic_energy": "O 90%", "motion": "stretches Te–O"}, {"frequency_cm-1": 685, "symmetry": "Eg", "relative_intensity": null, "raman_active": true, "kinetic_energy": "O 95%", "motion": "stretches Te–O"}, {"frequency_cm-1": 688, "symmetry": "A1g", "relative_intensity": null, "raman_active": true, "kinetic_energy": "O 95%", "motion": "stretches Te–O"}, {"frequency_cm-1": 692, "symmetry": "Eg", "relative_intensity": null, "raman_active": true, "kinetic_energy": "O 95%", "motion": "stretches Te–O"}, {"frequency_cm-1": 694, "symmetry": "B1g", "relative_intensity": null, "raman_active": true, "kinetic_energy": "O 96%", "motion": "stretches Te–O"}, {"frequency_cm-1": 711, "symmetry": "Eu (⊥ c)", "relative_intensity": 0, "raman_active": false, "kinetic_energy": "O 93%", "motion": "stretches Te–O"}, {"frequency_cm-1": 711, "symmetry": "A1u", "relative_intensity": null, "raman_active": false, "kinetic_energy": "O 89%", "motion": "stretches Te–O"}, {"frequency_cm-1": 713, "symmetry": "B2u", "relative_intensity": null, "raman_active": false, "kinetic_energy": "O 94%", "motion": "stretches Te–O"}, {"frequency_cm-1": 717, "symmetry": "A1g", "relative_intensity": null, "raman_active": true, "kinetic_energy": "O 94%", "motion": "stretches Te–O"}, {"frequency_cm-1": 722, "symmetry": "A2u (∥ c)", "relative_intensity": 7, "raman_active": false, "kinetic_energy": "O 94%", "motion": "stretches Te–O"}, {"frequency_cm-1": 725, "symmetry": "Eg", "relative_intensity": null, "raman_active": true, "kinetic_energy": "O 93%", "motion": "stretches Te–O"}, {"frequency_cm-1": 730, "symmetry": "A2g", "relative_intensity": null, "raman_active": false, "kinetic_energy": "O 94%", "motion": "stretches Te–O"}, {"frequency_cm-1": 742, "symmetry": "B2g", "relative_intensity": null, "raman_active": true, "kinetic_energy": "O 92%", "motion": "stretches Te–O"}, {"frequency_cm-1": 744, "symmetry": "Eu (⊥ c)", "relative_intensity": 5, "raman_active": false, "kinetic_energy": "O 93%", "motion": "stretches Te–O"}, {"frequency_cm-1": 750, "symmetry": "B1g", "relative_intensity": null, "raman_active": true, "kinetic_energy": "O 93%", "motion": "stretches Te–O"}, {"frequency_cm-1": 751, "symmetry": "A1u", "relative_intensity": null, "raman_active": false, "kinetic_energy": "O 93%", "motion": "stretches Te–O"}, {"frequency_cm-1": 765, "symmetry": "B1u", "relative_intensity": null, "raman_active": false, "kinetic_energy": "O 93%", "motion": "stretches Te–O"}]}, "structure": {"origin_choice": 2, "cell": {"a": 8.799, "c": 12.725}, "sites": [["Cu", "4c", 0.25, 0.25, 0.25], ["Mn", "4a", 0.25, 0.25, 0], ["Te", "16k", 0.0378, 0.5703, 0.1174], ["O", "8j", 0.5477, 0.5477, 0.25], ["O", "16k", 0.0215, 0.1214, 0.9515], ["O", "16k", 0.1152, 0.1705, 0.3619]], "relaxed_in": "r²SCAN+U (U = 1.7 eV on Mn)", "starting_structure": "a calculated one from the Materials Project"}, "ground_state": {"method": "r²SCAN+U", "program": "dft", "energy_above_hull_meV_per_atom": 0, "magnetic_order": "antiferromagnetic", "kind_of_order_is_decided_in_this_method": false}, "notes_on_the_results": {"notes": ["The Born charges, as means over directions and each element's atoms, are 2.25 for Cu, 2.48 for Mn, 4.04 for Te and −2.09 for O. A line's dipole needn't follow from the mean Born charges, since their principal values run from 1.77 to 2.56 for Cu, from 2.05 to 5.97 for Te and from −5.01 to −0.66 for O.", "The remaining notes are on the crystal's structure and ground state.", "The magnetic order is undecided, since the lowest states are too close to rank with confidence.", "The crystal has moments on Cu, which has no U, and in our tests on such compounds the gap in r²SCAN+U was typically a third of HSE06's."]}, "run_times": {"this_property": ["r²SCAN+U finite-difference Γ-point phonons with their ground state (64 atoms, 36 k-points, spin-polarised): 86 min on 16 vCPUs (Intel Xeon).", "r²SCAN+U single point with Berry-phase polarisation, 26 runs (64 atoms, 75 k-points, spin-polarised): 71 s to 7.7 min each on 16 vCPUs, summing to 89 min.", "HSE06 single point (64 atoms, 8 k-points, spin-polarised): 2.7 min on 16 vCPUs (AMD EPYC).", "HSE06 DFPT permittivity and Born charges with their ground state (64 atoms, 8 k-points, further k-points of its own for the field's response, spin-polarised): 40 min on 32 vCPUs (Intel Xeon).", "Together these used 69 vCPU-hours."]}}